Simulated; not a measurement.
{"formula": "Pb5Zr4TiO15", "space_group": "Cm", "property": "large polarons", "method": {"name": "r²SCAN, by Fröhlich's model and Feynman's solution of it, from the band masses, the Born charges and the vibrations at Γ", "program": "dft", "known_error": "In our tests on six simple semiconductors and halides, the electrons' coupling lay within 20% of the value that follows from measurements in five (listed by Devreese, arXiv:cond-mat/0004497) and was half of it in CuCl (whose measured phonon we took from memory), and holes, edges of d or f bands and compounds of Pb, Bi or Po weren't tested."}, "notes": ["Spin–orbit coupling is left out. Where an edge is made of the levels of Pb, other than s levels, it can change that carrier's mass severalfold, and the other values change with the mass.", "Masses are in electron masses, at the polar phonons' energy from each band edge, and α is the Fröhlich coupling. The model leaves out short-range forces, which can trap a carrier whatever its α.", "The remaining notes are on the crystal's structure and ground state.", "In a wide-gap oxide of Ti, V, Nb, Ta, Mo or W, the gap in r²SCAN is typically 0 to 15% below the measured edge of absorption, by our tests.", "With spin–orbit coupling a gap in r²SCAN is usually too narrow, so it needn't be nearer the real one than the gap without."], "structure": {"cell": {"a": 5.959, "b": 5.865, "c": 20.567, "beta": 90.74}, "sites": [["Pb", "2a", 0, 0, 0], ["Pb", "2a", 0.0004, 0, 0.204], ["Pb", "2a", -0.0019, 0, 0.7963], ["Pb", "2a", -0.0017, 0, 0.408], ["Pb", "2a", 0.9945, 0, 0.5936], ["Zr", "2a", 0.4425, 0, 0.704], ["Zr", "2a", 0.4457, 0, 0.315], ["Zr", "2a", 0.4443, 0, 0.9077], ["Zr", "2a", 0.4455, 0, 0.1115], ["Ti", "2a", 0.468, 0, 0.5099], ["O", "2a", 0.3956, 0, 0.6049], ["O", "2a", 0.4003, 0, 0.0126], ["O", "2a", 0.4, 0, 0.421], ["O", "2a", 0.3993, 0, 0.8088], ["O", "2a", 0.402, 0, 0.2165], ["O", "4b", 0.1554, 0.2525, 0.5147], ["O", "4b", 0.1613, 0.2368, 0.7122], ["O", "4b", 0.1637, 0.2364, 0.1196], ["O", "4b", 0.1655, 0.2375, 0.3231], ["O", "4b", 0.1624, 0.2363, 0.9157]], "relaxed_in": "r²SCAN", "starting_structure": "a calculated one from the Materials Project"}, "values": {"electron_frohlich_coupling": null, "electron_polaron_binding_meV": null, "electron_polaron_mass_m_e": null, "hole_frohlich_coupling": 2.46, "hole_polaron_binding_meV": 156, "hole_polaron_mass_m_e": 1.7, "mean_longitudinal_polar_phonon_meV": 61}, "ground_state": {"method": "r²SCAN", "program": "dft", "energy_above_hull_meV_per_atom": 34, "magnetic_order": "none"}, "notes_on_the_results": {"notes": ["ε∞ is 5.54 and ε₀ is 48.6, and 1/ε∞ − 1/ε₀, as a mean over directions, is 0.158. The longitudinal polar modes that screen most lie between 33 and 86 meV.", "Electrons: the conductivity mass is 3.2, and α uses ⟨√m⟩² = 2.1. Summed over the polar modes, α is 3.53, and with a mean phonon of 61 meV the length √(ħ/2mω) is 5.4 Å. The polaron is bound by 228 meV, and its mass is 8.6. With the band's anisotropy, the coupling adds to the polaron's mass, to first order, as α = 4.46 would in a round band. By direction and band, the masses run from about 0.76 to 7.6 or more, so one mass stands for them only roughly. So heavy a carrier, with so short a length, may really be a small polaron, which this model doesn't describe. The band is no ellipsoid, and by a rough estimate its warping could change the polaron's mass by over a fifth. Another valley, 0.12 eV further from the gap, is left out. None of these numbers for the electrons counts as a value, since in some directions their band turns back short of the energy at which its mass is fitted, so that the fitted masses jump from one direction to the next.", "Holes: the conductivity mass is 0.97, and α uses ⟨√m⟩² = 1.0. Summed over the polar modes, α is 2.46, and with a mean phonon of 61 meV the length √(ħ/2mω) is 7.8 Å. The polaron is bound by 156 meV, and its mass is 1.7. With the band's anisotropy, the coupling adds to the polaron's mass, to first order, as α = 2.92 would in a round band. By direction and band, the masses run from about 0.41 to 1.9 or more, so one mass stands for them only roughly. Another valley, 0.08 eV further from the gap, is left out.", "Each band within 0.12 eV of an edge is calculated out to 0.4 Å⁻¹ from it, and interpolated smoothly between the calculated directions. The conductivity mass is from the carriers' mean squared speed in those bands, by Boltzmann's weights. Their kT is set to two fifths of the phonons' energy, so that a parabolic band's current would be carried at that energy.", "For the coupling and the range of masses, a band is taken as a parabola in each direction, which understates α and the polaron's mass where it flattens further out. Where it doesn't reach the phonons' energy, the parabola is fitted where it comes nearest to that, and is rough. In the coupling, a split-off band counts by its Boltzmann factor at 300 K, or is left out if it's over 0.04 eV away and flat in some direction. A polaron's mass is the conductivity mass times the factor that Feynman's whole solution gives for the ellipsoid that best fits its band."]}, "run_times": {"this_property": ["r²SCAN DFPT Γ-point phonons, permittivity and Born charges with their ground state (25 atoms, 32 k-points, further k-points of its own for the field's response): 6.8 min on 4 vCPUs (Intel Xeon 6975P-C).", "r²SCAN single point with band energies, 6 runs (25 atoms, 32 k-points): from 10 s (bands at 17 k-points) to 42 s (bands at 105 k-points) on 16 vCPUs (AMD EPYC), summing to 1.8 min.", "Together these used 55 vCPU-minutes."]}}